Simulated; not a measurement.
{"material": "Sc(0001) on Ta₂C(01−11) (anti-CdI₂ structure)", "family": "metal films on conducting carbides and nitrides", "design": {"metal": "Sc(0001)", "substrate": "Ta2C(01-11)"}, "interface": "Sc(0001) on Ta₂C(01−11) (anti-CdI₂ structure)", "metal_structure": "hcp", "model": "A clean film on a clean face, at 0 K. It is strained to a common cell with at least six of its atoms to a layer, and never to a smaller one or a multiple of that, even where the two lattices match, so it usually meets the face at many different sites. The work of adhesion is the work to part them, or twice the metal's surface energy if that is less. The contact angle follows from it by the Young–Dupré equation.", "method": "r²SCAN+rVV10 with PAW at 450 eV, in the DFT code. The learned potential PET-MAD searched for the face's reconstruction and the film's placing, and DFT relaxed the lowest that it found, with the ceramic's lower half held and the film's outer layers rigid. There is no dipole correction. Each material's crystal and surface energy, and an insulator's band edges, were calculated once beforehand, and aren't among this design's timed runs.", "check_against_measurements": {"summary": "The work of adhesion was compared with published wetting, mostly read at second hand (Samsonov 1980, Xiao 1996, Nicholas 1998, Frage 2002, and others). Nearly all is of liquid drops, whose works were divided by 0.78, the median ratio of the liquids' measured tensions to the calculated surface energies. Only six pairs on these crystals were scored, too few for a verdict. Changes between Ag, Cu, Co and Ni on TiN were 0.89 J/m² off, against 1.68 for predicting none. The one change of substrate was 2.7 J/m² off, against a single doubtful angle for Co on ZrN, so the least change is supported only for a change of metal. On TiN and TiC, Ag, Cu, Co and Sn came out 0.5 to 1.2 J/m² too high. Pairs that reacted in the laboratory or were disputed were left out, though some are allowed here, such as Co on TiC. The angle was not scored, and the height is unchecked. Those six are all on the rock salt structure. Two that were found later, Cu on Mo₂C and Ag on Ti₂SnC, were missed by 0.1 and 0.2 J/m². The second was calculated to wet fully, so its value is just twice silver's surface energy. The other structures are unchecked, as are films of Sb, Bi and compounds.", "properties": {"work of adhesion": {"bar": "missed, with an error in a change of 1.30 J/m² where at most 0.45 was allowed, on 4 independent changes where 8 were needed", "least_change_taken_as_resolved": "1.5 J/m²"}}}, "work_of_adhesion_J_per_m2": 3.0, "work_to_part_J_per_m2": 3.62, "work_to_part_before_sides_relax_J_per_m2": 3.92, "work_to_part_by_PET_MAD_J_per_m2": 3.37, "given_back_as_sides_relax_J_per_m2": {"film": 0.22, "ceramic": 0.08}, "contact_angle_degrees": 0, "metal_surface_energy_J_per_m2": 1.5, "ceramic_surface_energy_mean_of_both_faces_J_per_m2": 3.0, "first_layer_above_highest_ceramic_atom_angstrom": 2.32, "first_layer_to_nearest_ceramic_atom": {"Sc–Ta": {"least_angstrom": 2.83, "mean_angstrom": 2.95, "film_atoms": 7, "film_atoms_near_the_least": 7, "near_means_within_angstrom": 0.35}, "Sc–C": {"least_angstrom": 2.3, "mean_angstrom": 2.89, "film_atoms": 7, "film_atoms_near_the_least": 4, "near_means_within_angstrom": 0.35}}, "in_the_top_angstrom_of_a_cell_of_the_bare_face": "1 C and 2 Ta", "area_angstrom2": 69.7, "film_principal_strains": [0.0406, 0.0033], "angle_as_laid_between_film_shortest_in_plane_bond_and_face_shortest_repeat_degrees": 13.6, "k_mesh": [5, 2, 1], "crystals": ["Ta₂C is indexed in P-3m1, with a = 3.103 Å, c = 4.933 Å, as DFT relaxed it. It started from the Crystallography Open Database's entry 8101059, which PET-MAD relaxed first."], "structure_relaxed_by_PET_MAD": {"cell_angstrom": [[1.551, 5.617, 0.0], [-10.86, 5.617, 0.0], [0.0, 0.0, 28.512]], "elements": ["Ta", "Ta", "Ta", "Ta", "C", "C", "C", "C", "Ta", "Ta", "Ta", "Ta", "Ta", "Ta", "Ta", "Ta", "C", "C", "C", "C", "Ta", "Ta", "Ta", "Ta", "Ta", "Ta", "Ta", "Ta", "C", "C", "C", "C", "Ta", "Ta", "Ta", "Ta", "Ta", "Ta", "Ta", "Ta", "C", "C", "C", "C", "Ta", "Ta", "Ta", "Ta", "Sc", "Sc", "Sc", "Sc", "Sc", "Sc", "Sc", "Sc", "Sc", "Sc", "Sc", "Sc", "Sc", "Sc", "Sc", "Sc", "Sc", "Sc", "Sc", "Sc", "Sc", "Sc", "Sc", "Sc", "Sc", "Sc", "Sc", "Sc"], "positions_angstrom": [[-6.205, 6.671, 5.564], [-3.102, 6.671, 5.564], [-9.308, 6.671, 5.564], [-1.551, 1.054, 5.564], [-7.757, 8.163, 5.5], [-4.654, 8.163, 5.5], [0.0, 2.546, 5.5], [-3.103, 2.546, 5.5], [-7.757, 4.025, 5.847], [-4.654, 4.025, 5.847], [-9.308, 9.642, 5.847], [-1.551, 4.025, 5.847], [-7.757, 7.942, 7.819], [-4.654, 7.942, 7.819], [-0.0, 2.325, 7.819], [-3.103, 2.325, 7.819], [-6.206, 9.474, 7.987], [-4.654, 3.856, 7.987], [-9.308, 9.474, 7.987], [-1.551, 3.856, 7.987], [-9.308, 5.385, 8.174], [-6.206, 5.385, 8.174], [-0.0, 5.385, 8.174], [-3.103, 5.385, 8.174], [-6.204, 9.228, 10.18], [-4.649, 3.634, 10.169], [-9.316, 9.224, 10.176], [-1.553, 3.623, 10.174], [-9.314, 5.131, 10.378], [-6.204, 5.148, 10.391], [-0.004, 5.142, 10.391], [-3.101, 5.161, 10.391], [-7.763, 6.637, 10.524], [-4.661, 6.664, 10.523], [0.0, 1.031, 10.512], [-1.55, 6.668, 10.511], [-9.333, 4.96, 12.549], [-6.169, 4.994, 12.554], [-0.021, 4.984, 12.571], [-3.077, 5.029, 12.557], [-7.781, 6.466, 12.784], [-4.671, 6.541, 12.835], [-0.03, 0.851, 12.748], [-1.559, 6.531, 12.77], [-6.281, 7.995, 12.805], [-3.112, 8.013, 12.783], [-9.365, 7.949, 12.821], [-1.558, 2.366, 12.811], [-9.289, 11.878, 15.065], [-8.241, 8.822, 15.28], [-6.056, 11.202, 15.049], [-12.521, 12.392, 15.119], [-10.143, 14.956, 15.276], [-15.748, 13.187, 15.203], [-13.57, 15.547, 15.183], [-10.698, 13.067, 17.858], [-9.793, 9.92, 17.87], [-7.375, 12.314, 17.817], [-14.006, 13.834, 17.856], [-13.155, 10.651, 17.846], [-6.447, 9.09, 17.84], [-14.921, 17.071, 17.828], [-9.258, 11.751, 20.42], [-8.372, 8.542, 20.42], [-5.934, 10.949, 20.42], [-12.583, 12.554, 20.42], [-10.145, 14.961, 20.42], [-15.907, 13.356, 20.42], [-13.469, 15.764, 20.42], [-10.662, 13.089, 23.012], [-9.776, 9.879, 23.012], [-7.338, 12.286, 23.012], [-13.986, 13.891, 23.012], [-13.1, 10.681, 23.012], [-6.451, 9.076, 23.012], [-14.873, 17.101, 23.012]]}, "structure_relaxed_by_DFT": {"cell_angstrom": [[1.551, 5.617, 0.0], [-10.86, 5.617, 0.0], [0.0, 0.0, 28.512]], "elements": ["Ta", "Ta", "Ta", "Ta", "C", "C", "C", "C", "Ta", "Ta", "Ta", "Ta", "Ta", "Ta", "Ta", "Ta", "C", "C", "C", "C", "Ta", "Ta", "Ta", "Ta", "Ta", "Ta", "Ta", "Ta", "C", "C", "C", "C", "Ta", "Ta", "Ta", "Ta", "Ta", "Ta", "Ta", "Ta", "C", "C", "C", "C", "Ta", "Ta", "Ta", "Ta", "Sc", "Sc", "Sc", "Sc", "Sc", "Sc", "Sc", "Sc", "Sc", "Sc", "Sc", "Sc", "Sc", "Sc", "Sc", "Sc", "Sc", "Sc", "Sc", "Sc", "Sc", "Sc", "Sc", "Sc", "Sc", "Sc", "Sc", "Sc"], "positions_angstrom": [[-6.205, 6.671, 5.564], [-3.102, 6.671, 5.564], [-9.308, 6.671, 5.564], [-1.551, 1.054, 5.564], [-7.757, 8.163, 5.5], [-4.654, 8.163, 5.5], [0.0, 2.546, 5.5], [-3.103, 2.546, 5.5], [-7.757, 4.025, 5.847], [-4.654, 4.025, 5.847], [-9.308, 9.642, 5.847], [-1.551, 4.025, 5.847], [-7.757, 7.942, 7.819], [-4.654, 7.942, 7.819], [-0.0, 2.325, 7.819], [-3.103, 2.325, 7.819], [-6.206, 9.474, 7.987], [-4.654, 3.856, 7.987], [-9.308, 9.474, 7.987], [-1.551, 3.856, 7.987], [-9.308, 5.385, 8.174], [-6.206, 5.385, 8.174], [0.0, 5.385, 8.174], [-3.103, 5.385, 8.174], [-6.2, 9.234, 10.165], [-4.646, 3.632, 10.149], [-9.309, 9.224, 10.16], [-1.552, 3.615, 10.158], [-9.305, 5.145, 10.349], [-6.194, 5.164, 10.358], [-0.001, 5.146, 10.358], [-3.101, 5.163, 10.365], [-7.749, 6.667, 10.507], [-4.648, 6.685, 10.515], [0.003, 1.047, 10.505], [-1.546, 6.672, 10.506], [-9.312, 4.984, 12.515], [-6.168, 5.008, 12.518], [0.005, 4.994, 12.534], [-3.069, 5.034, 12.545], [-7.755, 6.497, 12.741], [-4.655, 6.552, 12.787], [-0.003, 0.872, 12.707], [-1.541, 6.538, 12.724], [-6.243, 8.044, 12.796], [-3.083, 8.039, 12.747], [-9.338, 7.987, 12.785], [-1.54, 2.396, 12.767], [-9.296, 11.894, 14.994], [-8.249, 8.915, 15.224], [-6.082, 11.28, 15.0], [-12.506, 12.364, 15.041], [-10.213, 14.95, 15.238], [-15.689, 12.924, 15.144], [-13.693, 15.418, 15.15], [-10.78, 13.023, 17.781], [-9.87, 9.898, 17.804], [-7.468, 12.292, 17.735], [-14.045, 13.762, 17.82], [-13.265, 10.607, 17.754], [-6.471, 9.034, 17.755], [-15.018, 16.999, 17.765], [-9.292, 11.715, 20.338], [-8.405, 8.505, 20.338], [-5.967, 10.912, 20.338], [-12.616, 12.517, 20.338], [-10.178, 14.924, 20.338], [-15.941, 13.32, 20.338], [-13.503, 15.727, 20.338], [-10.696, 13.052, 22.93], [-9.809, 9.842, 22.93], [-7.371, 12.25, 22.93], [-14.02, 13.855, 22.93], [-13.133, 10.645, 22.93], [-6.484, 9.04, 22.93], [-14.906, 17.064, 22.93]]}, "work_of_adhesion_is_capped": "The calculated work to part is larger than the metal's own work of cohesion, so the work of adhesion is the latter. The work to part is the interface's, and a margin of under about 0.1 J/m² doesn't settle which would break first.", "run_times": ["search of a film's placings with PET-MAD (76 atoms): 38 s on 16 vCPUs (AMD EPYC).", "r²SCAN+rVV10 relaxation of a slab, 5 runs (28 to 76 atoms): 89 to 301 s each on 16 vCPUs (AMD EPYC, Intel Xeon)."]}